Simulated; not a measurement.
{"formula": "Cr2Ti3V(PO4)6", "space_group": "P1", "property": "band gap", "method": {"name": "HSE06, without phonons or spin–orbit coupling", "program": "dft", "known_error": "In our tests on 44 magnetic insulators of 3d metals, HSE06 missed the measured gap, mostly an edge of absorption, by 0.7 eV on average, and was usually too wide."}, "notes": ["HSE06 can hold up moments and open a false gap in a compound that is really a metal, as many with one d electron or a mixed valence are.", "Coordinates of k are in the reciprocal axes of the conventional cell.", "The remaining notes are on the crystal's structure and ground state.", "r²SCAN+U can choose the wrong magnetic order, or give one to a crystal that really has none.", "With a U, an order of the d orbitals can distort a crystal far more than it really does."], "caution": "The crystal's structure or ground state is in some doubt; see the notes after the results.", "values": {"band_gap_eV": 1.64, "gap_type": "direct", "valence_top_at": "zone-boundary point k = (0.5, −0.5, 0)", "conduction_bottom_at": "zone-boundary point k = (0.5, −0.5, 0)", "least_direct_gap_eV": 1.64, "sizes_of_the_largest_moments_within_atomic_spheres_μB": {"Cr": 3.27, "V": 1.52, "Ti": 0.68}}, "structure": {"cell": {"a": 8.438, "b": 8.452, "c": 8.61, "alpha": 118.25, "beta": 91.67, "gamma": 119.09}, "sites": [["Cr", "1a", 0, 0, 0], ["Cr", "1a", 0.4971, 0.0002, 0.4999], ["Ti", "1a", 0.1375, 0.7146, 0.8584], ["Ti", "1a", 0.3534, 0.2955, 0.6479], ["Ti", "1a", 0.6427, 0.7072, 0.3529], ["V", "1a", 0.8591, 0.2839, 0.1389], ["P", "1a", 0.0442, 0.7938, 0.2545], ["P", "1a", 0.2495, 0.5169, 0.4633], ["P", "1a", 0.4531, 0.2119, 0.963], ["P", "1a", 0.5486, 0.7935, 0.0381], ["P", "1a", 0.7423, 0.48, 0.5309], ["P", "1a", 0.95, 0.2049, 0.7476], ["O", "1a", 0.0078, 0.5759, 0.1897], ["O", "1a", 0.0476, 0.8303, 0.0948], ["O", "1a", 0.0892, 0.3352, 0.2734], ["O", "1a", 0.1112, 0.1914, 0.6764], ["O", "1a", 0.1949, 0.6385, 0.6192], ["O", "1a", 0.2404, 0.9746, 0.4173], ["O", "1a", 0.2574, 0.0418, 0.954], ["O", "1a", 0.3204, 0.4029, 0.5113], ["O", "1a", 0.3908, 0.8234, 0.0077], ["O", "1a", 0.4119, 0.6885, 0.436], ["O", "1a", 0.4264, 0.1872, 0.7737], ["O", "1a", 0.4965, 0.5695, 0.8767], ["O", "1a", 0.5048, 0.4361, 0.1228], ["O", "1a", 0.5726, 0.8168, 0.2268], ["O", "1a", 0.5801, 0.3094, 0.5598], ["O", "1a", 0.6117, 0.182, 0.991], ["O", "1a", 0.6702, 0.595, 0.4855], ["O", "1a", 0.745, 0.9641, 0.0482], ["O", "1a", 0.7538, 0.0229, 0.5844], ["O", "1a", 0.7936, 0.3574, 0.3729], ["O", "1a", 0.8854, 0.8124, 0.3268], ["O", "1a", 0.9029, 0.661, 0.7203], ["O", "1a", 0.9495, 0.1693, 0.9074], ["O", "1a", 0.9818, 0.4206, 0.8112]], "relaxed_in": "r²SCAN+U (U = 1 eV on Cr, 1.4 eV on Ti and 1 eV on V)", "starting_structure": "a calculated one from the Materials Project"}, "ground_state": {"method": "r²SCAN+U", "program": "dft", "energy_above_hull_meV_per_atom": 35, "band_gap_eV": 0.8, "magnetic_order": "ferrimagnetic", "kind_of_order_is_decided_in_this_method": false}, "notes_on_the_results": {"notes": ["Both edges belong to the minority spin.", "The valence bands are as high at the zone-boundary point k = (0, 0.5, 0), to within 0.01 eV.", "The remaining notes are on the crystal's structure and ground state.", "The crystal's relaxation began in space group R3 with 36 atoms in the primitive cell, and didn't keep that symmetry.", "The magnetic order is undecided, since the lowest states are too close to rank with confidence."]}, "run_times": {"this_property": ["HSE06 single point with band energies (36 atoms, 3×3×3 k-mesh, bands at 10 k-points, spin-polarised): 3.1 min on 32 vCPUs (AMD EPYC)."]}}